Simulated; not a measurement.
{"formula": "Sr4CrMoO8", "space_group": "C2/m", "property": "phonon spectrum", "method": {"name": "harmonic phonons by finite displacements in r²SCAN+U", "program": "The DFT code for the forces and phonopy 4.13 for the interpolation, with our own scripts for the force constants and sums", "known_error": "In our tests of r²SCAN on magnetic insulators, mostly with a U, the highest optical frequency at Γ, without any longitudinal shift, was typically 1% from the measured one and at worst 35% (17 crystals), and the entropy, which lacks the spins' part, up to 22% too low (4)."}, "notes": ["The force constants are from frozen waves at 8 distinct wavevectors, on a superlattice that is at least 10 Å across.", "Its magnetic state has less symmetry than its space group, as has any distortion that comes with it, which can split modes, and where it makes two kinds of one named point, the softer is listed.", "The LO–TO splitting is from Born charges and ε∞ found by perturbation theory with PBEsol+U, on the crystal as relaxed in PBEsol+U, with a U of 2.8 eV on Cr and 4.38 eV on Mo, so the longitudinal modes and the highest frequency are less sure than the rest.", "The sums over the modes are given whether or not the crystal survives to each temperature, and leave out anharmonicity, thermal expansion and the spins' part.", "An instability between the calculated wavevectors could be missed, as could a weak one to a uniform strain.", "The Debye temperature is that of a Debye spectrum with the same mean frequency, and can lie far from the usual one, which rests on the sound waves.", "The dispersion's lines are in the reciprocal axes of the conventional cell, and run from Γ up to the wave that doubles the primitive cell. A point with * is interpolated, which is least sure for the lowest branches, and can make a real mode imaginary. At ζ = 0 the longitudinal modes have their shift for that direction. The moments make some equivalent directions unlike. Each line is only one of those, and its indices don't say which.", "Wavevectors q are in the reciprocal axes of the conventional cell. After ≡ comes the shortest equivalent one.", "The remaining notes are on the crystal's structure and ground state.", "The gap in r²SCAN+U may be too narrow, but a U on Mo or W can also open a gap in a crystal that is really a metal.", "r²SCAN+U can choose the wrong magnetic order, or give one to a crystal that really has none."], "values": {"has_imaginary_modes": false, "highest_frequency_cm-1": 839, "optical_frequencies_at_gamma_cm-1": [94, 108, 109, 114, 119, 124, 129, 143, 148, 149, 156, 166, 200, 205, 208, 227, 241, 249, 252, 261, 269, 273, 322, 346, 362, 370, 389, 393, 409, 418, 433, 447, 481, 483, 568, 611, 660, 689, 839], "frequencies_at_zone_boundary_cm-1": {"q = (1, 0, 0) ≡ (0, 1, 0)": [72, 77, 88, 91, 104, 110, 114, 119, 129, 143, 148, 149, 151, 156, 161, 172, 194, 208, 226, 228, 229, 260, 264, 274, 285, 321, 346, 362, 371, 389, 409, 418, 432, 434, 460, 489, 592, 611, 617, 660, 689, 839], "q = (1/2, 1/2, 0)": [87, 95, 100, 100, 113, 116, 117, 131, 132, 151, 166, 169, 182, 184, 185, 187, 197, 208, 231, 253, 254, 261, 262, 281, 319, 345, 348, 355, 355, 387, 406, 413, 422, 434, 478, 482, 521, 542, 654, 682, 801, 824], "q = (1, 0, 1/2) ≡ (0, 1, 1/2)": [88, 91, 101, 113, 119, 122, 122, 129, 139, 159, 161, 168, 172, 176, 183, 190, 195, 203, 221, 244, 255, 260, 266, 282, 316, 348, 349, 350, 353, 388, 413, 416, 426, 435, 483, 486, 536, 537, 656, 681, 796, 823], "q = (1/2, 1/2, 1/2)": [89, 91, 105, 111, 112, 114, 125, 136, 137, 140, 156, 165, 166, 169, 198, 207, 218, 224, 255, 263, 271, 274, 294, 307, 314, 317, 325, 334, 376, 396, 398, 406, 428, 458, 484, 496, 518, 542, 600, 658, 780, 824], "q = (0, 0, 1/2)": [89, 91, 95, 100, 106, 113, 116, 119, 134, 139, 161, 177, 186, 186, 189, 194, 214, 215, 240, 240, 245, 262, 278, 280, 325, 346, 350, 353, 356, 385, 392, 393, 441, 443, 453, 478, 499, 551, 656, 682, 804, 825]}, "dispersion_cm-1": {"(ζ, 0, 0)": {"ζ = 0": [0, 0, 0, 94, 108, 109, 114, 119, 124, 129, 143, 148, 154, 166, 187, 200, 205, 208, 233, 249, 249, 252, 261, 273, 274, 322, 359, 362, 389, 393, 405, 417, 433, 437, 447, 481, 483, 568, 630, 689, 757, 839], "ζ = 1/2*": [85, 93, 99, 106, 109, 114, 122, 130, 130, 155, 160, 171, 173, 185, 188, 190, 201, 216, 228, 241, 260, 261, 268, 277, 321, 347, 348, 351, 358, 387, 396, 420, 423, 444, 457, 493, 514, 546, 654, 682, 801, 824], "ζ = 1": [72, 77, 88, 91, 104, 110, 114, 119, 129, 143, 148, 149, 151, 156, 161, 172, 194, 208, 226, 228, 229, 260, 264, 274, 285, 321, 346, 362, 371, 389, 409, 418, 432, 434, 460, 489, 592, 611, 617, 660, 689, 839]}, "(0, ζ, 0)": {"ζ = 0": [0, 0, 0, 94, 108, 109, 114, 119, 124, 129, 143, 148, 149, 156, 166, 205, 208, 220, 227, 241, 249, 252, 265, 269, 273, 323, 346, 362, 370, 389, 409, 418, 433, 446, 463, 483, 568, 611, 626, 660, 689, 839], "ζ = 1/2*": [44, 46, 87, 97, 101, 112, 114, 116, 119, 122, 147, 149, 154, 159, 172, 178, 196, 209, 233, 235, 252, 255, 265, 266, 279, 322, 346, 363, 370, 388, 410, 417, 424, 449, 464, 483, 578, 611, 623, 660, 689, 839], "ζ = 1": [72, 77, 88, 91, 104, 110, 114, 119, 129, 143, 148, 149, 151, 156, 161, 172, 194, 208, 226, 228, 229, 260, 264, 274, 285, 321, 346, 362, 371, 389, 409, 418, 432, 434, 460, 489, 592, 611, 617, 660, 689, 839]}, "(0, 0, ζ)": {"ζ = 0": [0, 0, 0, 94, 108, 109, 114, 119, 124, 132, 143, 148, 151, 166, 186, 200, 205, 208, 227, 249, 252, 253, 261, 272, 278, 322, 354, 362, 389, 393, 407, 416, 433, 436, 447, 481, 483, 568, 630, 689, 756, 839], "ζ = 1/4*": [53, 60, 91, 101, 106, 112, 116, 125, 128, 133, 162, 163, 167, 170, 175, 196, 208, 222, 223, 235, 256, 258, 271, 281, 294, 333, 350, 367, 384, 387, 394, 399, 438, 445, 447, 480, 492, 559, 641, 687, 777, 835], "ζ = 1/2": [89, 91, 95, 100, 106, 113, 116, 119, 134, 139, 161, 177, 186, 186, 189, 194, 214, 215, 240, 240, 245, 262, 278, 280, 325, 346, 350, 353, 356, 385, 392, 393, 441, 443, 453, 478, 499, 551, 656, 682, 804, 825]}}, "density_of_states": {"bin_width_cm-1": 50, "percent_of_modes": [0, 7, 16, 16, 8, 11, 6, 10, 7, 6, 3, 1, 2, 3, 0, 2, 3]}, "mean_frequency_cm-1": 306, "mean_frequency_by_element_cm-1": {"Sr": 139, "Cr": 325, "Mo": 275, "O": 391}, "debye_temperature_of_the_mean_frequency_K": 587, "widest_gap_cm-1": 12, "branch_groups": [{"branches": 41, "range_cm-1": [0, 811], "kinetic_energy_percent": {"O": 56, "Sr": 29}}, {"branches": 1, "range_cm-1": [823, 839], "kinetic_energy_percent": {"O": 98}}], "zero_point_energy_meV_per_atom": 56.9, "vibrational_free_energy_meV_per_atom": {"50 K": 57, "100 K": 55, "200 K": 44, "298 K": 25, "600 K": -73, "1000 K": -259}, "vibrational_entropy_J_per_K_mol_atoms": {"50 K": 1.4, "100 K": 5.9, "200 K": 15.2, "298 K": 22.7, "600 K": 38.2, "1000 K": 50.4}, "isochoric_heat_capacity_J_per_K_mol_atoms": {"50 K": 3.6, "100 K": 9.7, "200 K": 17.0, "298 K": 20.3, "600 K": 23.5, "1000 K": 24.4}, "isochoric_specific_heat_at_298_K_J_per_g_K": 0.454, "mean_on_site_force_constant_N_per_m": {"Sr": 115, "Cr": 367, "Mo": 556, "O": 177}, "rms_displacement_along_one_axis_at_298_K_Å": {"Sr": 0.078, "Cr": 0.056, "Mo": 0.054, "O": 0.086}, "rms_displacement_along_one_axis_at_0_K_Å": {"Sr": 0.039, "Cr": 0.035, "Mo": 0.03, "O": 0.059}, "rms_displacement_by_axis_at_298_K_Å": {"Sr": {"a": 0.083, "b": 0.067, "c": 0.083}, "Cr": {"a": 0.052, "b": 0.063, "c": 0.052}, "Mo": {"a": 0.051, "b": 0.059, "c": 0.051}, "O": {"a": 0.088, "b": 0.083, "c": 0.088}}}, "structure": {"cell": {"a": 5.483, "b": 12.734, "c": 5.48, "beta": 91.37}, "sites": [["Sr", "4g", 0, 0.3512, 0], ["Sr", "4h", 0, 0.1462, 0.5], ["Cr", "2a", 0, 0, 0], ["Mo", "2d", 0, 0.5, 0.5], ["O", "4g", 0, 0.1596, 0], ["O", "4h", 0, 0.3394, 0.5], ["O", "4i", 0.247, 0, 0.7503], ["O", "4i", 0.255, 0, 0.2534]], "relaxed_in": "r²SCAN+U (U = 1 eV on Cr and 2.7 eV on Mo)", "starting_structure": "a guess, made by putting other elements into another crystal's structure, and relaxing or resizing it with learned potentials"}, "ground_state": {"method": "r²SCAN+U", "program": "dft", "energy_above_hull_meV_per_atom": 0, "magnetic_order": "antiferromagnetic"}, "notes_on_the_results": {"notes": ["The optical frequencies at Γ are without the shift of the longitudinal modes, which takes none above the highest.", "The zone's boundary is listed only where a wave doubles the cell. The softest mode there has 53% of its kinetic energy on Sr, 20% on Mo and 18% on O.", "The forces are those of its calculated antiferromagnetic order at 0 K."]}, "run_times": {"this_property": ["r²SCAN+U single point, 207 runs (spin-polarised): from 29 s (28 atoms, 96 k-points) to 2.0 min (56 atoms, 48 k-points) on 16 vCPUs, summing to 4.3 h.", "PBEsol+U single point, 3 runs (28 atoms, spin-polarised): from 9 s (36 k-points) to 26 s (120 k-points) on 16 vCPUs (AMD EPYC), summing to 45 s.", "PBEsol+U search for the lowest filling of the orbitals (28 atoms, 12 k-points, spin-polarised, light settings): 95 s on 4 vCPUs (AMD EPYC).", "PBEsol+U relaxation (28 atoms, 36 k-points, spin-polarised, 7 steps): 21 s on 16 vCPUs (AMD EPYC).", "PBEsol+U single point with band energies, 3 runs (28 atoms, 120 k-points, spin-polarised): from 29 s (bands at 15 k-points) to 60 s (bands at 126 k-points) on 16 vCPUs (AMD EPYC), summing to 2.3 min.", "PBEsol+U DFPT permittivity and Born charges with their ground state (28 atoms, 72 k-points, further k-points of its own for the field's response, spin-polarised): 1.9 min on 16 vCPUs (AMD EPYC).", "phonopy, phonon spectrum and thermal properties from given force constants (14 atoms): 6 s on 4 vCPUs (AMD EPYC).", "phonopy, phonon density of states from given force constants (14 atoms): 4 s on 4 vCPUs (AMD EPYC).", "phonopy, phonon dispersion from given force constants (14 atoms): 2 s on 4 vCPUs (AMD EPYC).", "Together these used 71 vCPU-hours."]}}